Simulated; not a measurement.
{"formula": "Tl2U3SbO12", "space_group": "C2/m", "property": "magnetic ground state among collinear orders", "method": {"name": "r²SCAN+U (U = 1 eV on uranium)", "program": "dft", "known_error": "On oxides and halides of Ce and uranium we have tested it on only two measured magnets, which are too few to give its error."}, "notes": ["The moments are spins alone, and a site's is that within a sphere whose radius is about 0.4 of its atom's shortest bond.", "A label such as U1 counts that element's sites, in the structure's order.", "The values with spin–orbit coupling rest on a further run, with no atom moved and the spins started along c. All the others leave it out. A small change in an actinide's spin doesn't show that the coupling matters little.", "The moments on uranium are the spins alone, without the orbital moment, which opposes the spin and is usually as large or larger. The real moments on uranium, and their order, may be quite different, or they may vanish.", "In our tests on UO₂, CeO₂ and CeF₃, the gap in r²SCAN+U was about 1 to 3 eV too narrow (against the measured gaps in Chen and Kaltsoyannis, J. Phys. Chem. C 126, 11426, 2022; Lukens et al., Chemical Science, 2023; and Itoh et al., Journal of Luminescence, 2009).", "With spin–orbit coupling a gap in r²SCAN+U is usually too narrow, so it needn't be nearer the real one than the gap without.", "With a U, an order of the f orbitals can distort a crystal far more than it really does."], "caution": "Some of these results are doubtful; see the notes after them.", "structure": {"cell": {"a": 13.171, "b": 7.969, "c": 7.702, "beta": 123.42}, "sites": [["Tl", "4i", 0.3084, 0, 0.9672], ["U", "2a", 0, 0, 0], ["U", "4f", 0.25, 0.25, 0.5], ["Sb", "2c", 0, 0, 0.5], ["O", "4i", 0.0613, 0, 0.7993], ["O", "4i", 0.3119, 0, 0.569], ["O", "8j", 0.1234, 0.1741, 0.5633], ["O", "8j", 0.1319, 0.1929, 0.1905]], "relaxed_in": "r²SCAN+U (U = 1 eV on uranium)", "starting_structure": "a calculated one from the Alexandria database"}, "values": {"magnetic_order": "ferromagnetic", "kind_of_order_is_decided_in_this_method": false, "net_moment_μB_per_formula_unit": 1.0, "magnetisation_T": 0.035, "site_moments_μB": {"U1": 0.89}, "with_spin_orbit": {"sizes_of_spin_moments_μB": {"U": {"from": 0.01, "to": 0.82}}, "net_spin_moment_μB_per_formula_unit": 0.94}, "without_it_on_the_same_k_points": {"sizes_of_spin_moments_μB": {"U": {"from": 0.01, "to": 0.89}}, "net_spin_moment_μB_per_formula_unit": 1.0}, "list_of_orders": [{"order": "spins opposed in all of the U1–U1 pairs at 7.70 Å", "energy_meV_per_magnetic_atom": 0.0}, {"order": "parallel spins", "energy_meV_per_magnetic_atom": 0}, {"order": "spins opposed in 2/3 of the U1–U1 pairs at 7.70 Å", "energy_meV_per_magnetic_atom": 0.1}, {"order": "spins opposed in 1/3 of the U1–U1 pairs at 7.70 Å", "energy_meV_per_magnetic_atom": 0.1}]}, "ground_state": {"method": "r²SCAN+U", "program": "dft", "energy_above_hull_meV_per_atom": 36}, "notes_on_the_results": {"notes": ["By their coarse meshes of k-points, the list's energies can be several meV off.", "The crystal's relaxation moved far from the starting structure.", "The crystal's relaxation began in space group R-3m with 18 atoms in the primitive cell, and didn't keep that symmetry.", "The magnetic order is undecided, since the lowest states are too close to rank with confidence. One of them has opposed spins and no net moment, and the values are for another. The spins lie 7.7 Å or more apart and hardly couple, so they would be paramagnetic at all but the lowest temperatures.", "This is the lowest state found from seven collinear starts. The list's distances and energies, per magnetic atom, are from rougher runs with fewer k-points, on the structure relaxed from parallel spins. With the full k-points, and relaxed only where that promised a gain, the best other state lies within 0.1 meV per magnetic atom of it. The list leaves out the state without moments, which lies at +849. The atoms that count as magnetic here are 1/3 of the U.", "The electrons with a U may settle in several states, and this is the lowest that a search found in this cell. The orbitals with a U have less symmetry than the starting structure, and the atoms were free to follow."]}}